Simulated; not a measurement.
{"formula": "La6Ag5", "space_group": "Immm", "property": "orbital make-up of the electronic states", "method": {"name": "r²SCAN, with Löwdin's projections of the states", "program": "our DFT code", "known_error": "In our tests on 61 crystals, our DFT code and VASP agreed within 0.05 eV on a centre and 1 point on a share nine times in ten, but another choice of orbitals often changes a share by 10 to 60% of itself, and typically moves a centre by 0.1 eV, or by 0.3 for an early metal's d and 0.7 for a metal's p."}, "notes": ["Our DFT code projects the states on free atoms' orbitals, made orthogonal by Löwdin's method, and our own script averages over energy, so counts and shares are approximate.", "A shell's centre is the mean energy of the middle 80% of its filled states, over all its element's atoms, and its marks are the means around their 10% and 90% points. Its count includes its share of the bonds, so a formally empty shell has one too.", "Energies are from the Fermi level, and states are counted down to −12 eV, or −17 for La 5d. A shell may have gaps between its marks, so its centre is a mean and needn't be a level. Weight in a distant band can pull a mark far out, and the centre too.", "Densities of states are of both spins, and are converged to about 5%, except beside narrow peaks and in dips. Those at the Fermi level are averaged over about 0.1 eV, so beside a steep edge they take in its tail.", "The rest of the states lies in shells that aren't named, such as most elements' outer s, or in no orbital, as between the atoms. Most metals' empty p shells aren't projected on, so their neighbours' counts and shares take in part of that weight.", "The d shell of La is wide enough to take in part of the neighbours' states, so its weight in the filled states and at the Fermi level can be too high.", "The f shell of La is empty in the free atom, so its count is mixed in from other states, and its weight in the filled states and at the Fermi level depends much on the projection."], "values": {"filled_shells": {"La 5d": {"electrons_per_atom": 2.2, "centre_eV": -1.53, "lower_mark_eV": -4.6, "upper_mark_eV": -0.2}, "La 4f": {"electrons_per_atom": 0.1, "centre_eV": -1.34, "lower_mark_eV": -5.1, "upper_mark_eV": -0.1}, "Ag 4d": {"electrons_per_atom": 9.7, "centre_eV": -5.12, "lower_mark_eV": -5.4, "upper_mark_eV": -4.8}}, "states_at_the_fermi_level_per_eV_per_atom": 1.11, "mean_states_per_eV_per_atom_in_ranges_from_the_fermi_level": {"−1.5 to 0 eV": 0.73, "−0.3 to 0 eV": 0.94, "0 to 0.3 eV": 1.41, "0 to 1.5 eV": 1.53}, "shares_at_the_fermi_level_percent": {"La 5d": 75, "La 4f": 7, "Ag 4d": 4, "the rest": 15}, "states_at_the_fermi_level_per_eV_per_atom_of_its_element": {"La 5d": 1.51, "La 4f": 0.14, "Ag 4d": 0.09}}, "structure": {"cell": {"a": 5.3, "b": 7.667, "c": 15.917}, "sites": [["La", "4g", 0, 0.2549, 0], ["La", "8l", 0, 0.2467, 0.3386], ["Ag", "2b", 0, 0.5, 0.5], ["Ag", "4i", 0, 0, 0.1709], ["Ag", "4j", 0.5, 0, 0.3262]], "relaxed_in": "r²SCAN", "starting_structure": "a calculated one from the Alexandria database"}, "ground_state": {"method": "r²SCAN", "program": "our DFT code", "energy_above_hull_meV_per_atom": 66, "magnetic_order": "none"}, "notes_on_the_results": {"notes": ["Within 1.5 eV of the Fermi level the density of states, per eV and atom and averaged over about 0.1 eV, is highest (4.10) at the upper end of that range. Within 1.5 eV of the Fermi level it is lowest (0.44) at −1.25 eV."]}, "run_times": {"this_property": ["Our DFT code, r²SCAN single point with density of states (11 atoms, 7×7×7 k-mesh, 13×13×13 k-mesh for the density of states): 57 s on 16 vCPUs (AMD EPYC)."]}}